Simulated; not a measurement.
{"formula": "RbSCN", "space_group": "Pnma", "property": "band gap", "method": {"name": "HSE06, without phonons or spin–orbit coupling, but for the values that name the coupling", "program": "dft", "known_error": "In our tests on crystals other than halides to which it gave 4 to 6 eV, HSE06 missed 14 measured band gaps by 0.4 eV on average, nearly always too narrow, and 28 edges of absorption by as much, either way."}, "notes": ["HSE06's band edges were sought on its k-mesh, at points where the ground state's bands lie at or near their edges, and where its own levels pointed to a narrower gap. So a place that symmetry doesn't fix is usually taken from those bands, and is only rough.", "Coordinates of k are in the reciprocal axes of the conventional cell."], "values": {"band_gap_eV": 5.19, "gap_type": "indirect", "valence_top_at": "near k = (0, 0, 0.33)", "conduction_bottom_at": "Γ", "least_direct_gap_eV": 5.25, "least_direct_gap_at": "Γ", "band_gap_with_spin_orbit_eV": 5.19}, "structure": {"cell": {"a": 16.014, "b": 4.728, "c": 5.887}, "sites": [["Rb", "4c", 0.1068, 0.25, 0.1136], ["C", "4c", 0.3764, 0.25, 0.1625], ["N", "4c", 0.4248, 0.25, 0.3135], ["S", "4c", 0.3097, 0.25, 0.9528]], "relaxed_in": "r²SCAN+rVV10", "starting_structure": "a calculated one, made by putting other elements into a structure from the Materials Project or the Crystallography Open Database and relaxing it with the learned potential PET-OMat"}, "ground_state": {"method": "r²SCAN+rVV10", "program": "dft", "energy_above_hull_meV_per_atom": 62, "band_gap_eV": 4.45, "magnetic_order": "none"}, "notes_on_the_results": {"notes": ["Spin–orbit coupling doesn't change the gap in r²SCAN on this structure, and so is taken not to change HSE06's."]}, "run_times": {"this_property": ["HSE06 single point with band energies (16 atoms, 12 k-points, bands at 6 k-points): 11 s on 16 vCPUs (AMD EPYC).", "r²SCAN single point, 2 runs (16 atoms): 5 s (24 k-points) and 13 s (100 k-points) on 4 vCPUs.", "r²SCAN single point with band energies (16 atoms, 24 k-points, bands at 47 k-points): 9 s on 16 vCPUs (Intel Xeon).", "r²SCAN single point with band energies (16 atoms, 24 k-points, bands at 11 k-points): 9 s on 4 vCPUs (Intel Xeon).", "r²SCAN+SOC single point with band energies (16 atoms, 24 k-points, with a search for the band edges over many further k-points): 14 s on 16 vCPUs (Intel Xeon).", "Together these used 11 vCPU-minutes.", "Of these, the runs added for a study of the band edges with spin–orbit coupling (methods run: r²SCAN, r²SCAN+SOC) used 7.9 vCPU-minutes.", "A calculation may also rest on runs that weren't added for it."]}}